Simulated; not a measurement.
{"series": "Films of N-terminated TiN(111) between W(110) and Cu(111)", "what_changes": "the film's thickness", "about": "These values are gathered from the members' own records, and the series may have further members that aren't given here. A pair of members is compared in the methods that have both. The methods disagree on it if two put it in opposite orders, each by more than any stated margin, and it's otherwise too close to tell if one is within that margin. Signs are counted likewise. A percentage is null where the mean size is within the margin. Agreement between methods doesn't show that they're right.", "quantities": [{"quantity": "the specific resistance at 300 K, in fΩ m²", "methods_and_checks": ["Landauer transmission at zero bias between perfect leads, by plane-wave DFT, with every method on one structure. The value is 1/G − (1/G₁ + 1/G₂)/2, where G₁ and G₂ are the ballistic conductances of the two leads alone. This method missed its lab check. On sharp joins of 27 pairs of elemental metals, the main method differed from the resistances measured in cold, mostly sputtered multilayers by a factor of 1.8 on average, with 16 too high, and several off by over threefold. A magnet counted by a quarter of the sum of its two spins' resistances. Without the 4 pairs that mix most in those samples the mean factor was 1.6. Where two pairs' measurements differ by over 75%, it ordered them rightly 83% of the time. Through a layer of h-BN it was many orders of magnitude under the one measurement, whose transferred sheet may not have been in clean contact. We found no usable measurement for a conducting liner, a residue or a compound's join."], "members": [{"member": "3 atomic planes of N-terminated TiN(111)", "note": "10:9:12 cells of W:TiN:Cu, with their closest rows of metal atoms 0° and 29° apart and strains of up to 2.2%. Other forms, in r²SCAN: 7.42 (0.02 J/m² higher).", "r²SCAN": 7.46, "PBEsol": 6.25, "LAK": 8.1, "PBEsol+SOC": 6.27}, {"member": "7 atomic planes of N-terminated TiN(111)", "note": "10:9:12 cells of W:TiN:Cu, with their closest rows of metal atoms 0° and 29° apart and strains of up to 2.2%. Other forms, in r²SCAN: 11.1 (0.02 J/m² higher).", "r²SCAN": 11.1, "PBEsol": 9.51, "LAK": 12.4, "PBEsol+SOC": 9.63}], "agreement": {"margin": 0.02, "all methods": {"on_each_member's_sign": {"agree": 2, "disagree": 0}, "on_each_pair's_order": {"agree": 1, "disagree": 0}}, "PBEsol against r²SCAN": {"on_each_member's_sign": {"agree": 2, "disagree": 0}, "on_each_pair's_order": {"agree": 1, "disagree": 0}, "mean_difference": -1.4, "mean_absolute_difference_as_percent_of_the_mean_size": 15.1, "mean_absolute_difference_in_changes_between_members_as_percent_of_their_mean_size": 10.4}, "LAK against r²SCAN": {"on_each_member's_sign": {"agree": 2, "disagree": 0}, "on_each_pair's_order": {"agree": 1, "disagree": 0}, "mean_difference": 0.97, "mean_absolute_difference_as_percent_of_the_mean_size": 10.5, "mean_absolute_difference_in_changes_between_members_as_percent_of_their_mean_size": 18.1}, "PBEsol+SOC against r²SCAN": {"on_each_member's_sign": {"agree": 2, "disagree": 0}, "on_each_pair's_order": {"agree": 1, "disagree": 0}, "mean_difference": -1.33, "mean_absolute_difference_as_percent_of_the_mean_size": 14.3, "mean_absolute_difference_in_changes_between_members_as_percent_of_their_mean_size": 7.7}}}, {"quantity": "the work of adhesion (the least, where several interfaces were parted), in J/m²", "methods_and_checks": ["Plane-wave DFT, at 0 K, with the other methods as single points. Works of adhesion missed our lab check, on 12 similar pairs, nearly all with Cu. Clean cells at 0 K differed from the measurements, most of which were made hot, by 99% of their size on average (10 too high)."], "members": [{"member": "3 atomic planes of N-terminated TiN(111)", "note": "10:9:12 cells of W:TiN:Cu, with their closest rows of metal atoms 0° and 29° apart and strains of up to 2.2%.", "r²SCAN": 1.87, "PBEsol": 2.14, "RPBE": 0.94}, {"member": "7 atomic planes of N-terminated TiN(111)", "note": "10:9:12 cells of W:TiN:Cu, with their closest rows of metal atoms 0° and 29° apart and strains of up to 2.2%.", "r²SCAN": 2.1, "PBEsol": 2.41, "RPBE": 1.18}], "agreement": {"margin": 0.05, "all methods": {"on_each_member's_sign": {"agree": 2, "disagree": 0}, "on_each_pair's_order": {"agree": 1, "disagree": 0}}, "PBEsol against r²SCAN": {"on_each_member's_sign": {"agree": 2, "disagree": 0}, "on_each_pair's_order": {"agree": 1, "disagree": 0}, "mean_difference": 0.29, "mean_absolute_difference_as_percent_of_the_mean_size": 14.6, "mean_absolute_difference_in_changes_between_members_as_percent_of_their_mean_size": 17.4}, "RPBE against r²SCAN": {"on_each_member's_sign": {"agree": 2, "disagree": 0}, "on_each_pair's_order": {"agree": 1, "disagree": 0}, "mean_difference": -0.925, "mean_absolute_difference_as_percent_of_the_mean_size": 46.6, "mean_absolute_difference_in_changes_between_members_as_percent_of_their_mean_size": 4.3}}}]}